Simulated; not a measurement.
{"formula": "Mg5Zn2In", "space_group": "I4/mcm", "property": "optical response and colour of a metal", "method": {"name": "r²SCAN", "program": "dft", "known_error": "In our tests on 21 metals, its reflectance near 633 nm missed the measured one by 4 percentage points in the median, but by 19 to 28 in copper, TiN and AuAl₂, and in an earlier test by 38 in VN."}, "notes": ["The spectrum is that of independent particles, without local fields or spin–orbit coupling. The free electrons' damping isn't calculated, but taken as 0.1 eV. The transitions between bands are smeared by 0.1 eV, and their lifetimes, which would smooth peaks and dips, are left out.", "A reflectance is a flat surface's at normal incidence, and the colour is that of its mirror reflection in daylight. They and ε are means over polarisations. The film is free-standing and has that mean ε, and the sunlight is AM1.5G. The sphere is far smaller than the wavelength, and a value for a range is a mean over photon energy.", "The lowest plasmon is taken as the first energy at which ε₁ rises through zero with an ε₂ under 2, or under 5 if that zero is sharp. The strongest peak of energy loss can lie far higher. Over 8 eV ε₁ often grazes zero, so the plasmon can be many eV wide, and another zero could have counted. Its energy hasn't been tested against measurement."], "values": {"unscreened_plasma_energy_of_free_electrons_eV": 5.69, "least_unscreened_plasma_energy_over_polarisations_eV": 5.58, "polarisation_of_plasmon_and_onset": "none, as they are those of the mean ε", "lowest_plasmon_eV": 11.47, "interband_onset_eV": null, "reflectance_percent": {"450 nm": 84, "550 nm": 83, "633 nm": 83, "650 nm": 84}, "permittivity_at_633_nm": {"ε1": -29, "ε2": 18}, "interband_ε2": {"0.5 eV": 174, "0.75 eV": 104, "1 eV": 70, "1.25 eV": 43, "1.5 eV": 33, "2 eV": 17, "3 eV": 5.5, "5 eV": 1.3}, "plasmonic_quality_−ε1/ε2_at_633_nm": 1.6, "colour_CIELAB": {"L*": 93, "a*": 0, "b*": 0, "C*": 0}, "sunlight_absorbed_by_an_opaque_piece_percent": 16, "daylight_through_a_10_nm_film_percent": 18, "width_of_hyperbolic_range_eV": 0.0, "absorption_of_a_small_sphere_in_water_um2_per_um3": {"400 to 700 nm": 7.2, "700 to 1350 nm": 1.7}, "mean_interband_ε2_from_800_to_2500_nm": 77}, "structure": {"cell": {"a": 7.091, "c": 13.165}, "sites": [["Mg", "4c", 0, 0, 0], ["Mg", "16l", 0.1654, 0.6654, 0.1449], ["Zn", "8h", 0.3739, 0.8739, 0], ["In", "4a", 0, 0, 0.25]], "relaxed_in": "r²SCAN", "starting_structure": "a calculated one from the Alexandria database"}, "ground_state": {"method": "r²SCAN", "program": "dft", "energy_above_hull_meV_per_atom": 43, "magnetic_order": "none"}, "notes_on_the_results": {"notes": ["The free electrons' plasma energy is 5.69 eV (5.6 across c and 5.9 along c). With the transitions between bands, the lowest plasmon lies at 11.47 eV, where the mean ε₁ rises through zero and ε₂, with the free electrons' part, is 0.21.", "The mean ε₂ of the transitions between bands is already over 1 at 0.3 eV, the lowest energy that is looked at, so no onset is given. A clear window, in which it stays under 1 just above the plasmon, is looked for only where the plasmon lies under 5 eV.", "The absorption of a small sphere of it in water has no strong, clear peak between 0.5 and 5 eV, but rises to 209 μm² per μm³ by 5 eV. The sphere's plasmon needs ε₁ near −3.5 and a small ε₂."]}, "run_times": {"this_property": ["r²SCAN single point with independent-particle optics (16 atoms, 200 k-points, 100-point k-mesh for the optics, 186 bands, k·p interpolation between the k-points): 2.1 min on 4 vCPUs (AMD EPYC)."]}}